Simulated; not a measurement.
{"formula": "MgNbNi2Sn2", "space_group": "R3m", "property": "optical response and colour of a metal", "method": {"name": "r²SCAN", "program": "dft", "known_error": "In our tests on 21 metals, its reflectance near 633 nm missed the measured one by 4 percentage points in the median, but by 19 to 28 in copper, TiN and AuAl₂, and in an earlier test by 38 in VN."}, "notes": ["The spectrum is that of independent particles, without local fields or spin–orbit coupling. The free electrons' damping isn't calculated, but taken as 0.1 eV. The transitions between bands are smeared by 0.1 eV, and their lifetimes, which would smooth peaks and dips, are left out.", "A reflectance is a flat surface's at normal incidence, and the colour is that of its mirror reflection in daylight. They and ε are means over polarisations. The film is free-standing and has that mean ε, and the sunlight is AM1.5G. The sphere is far smaller than the wavelength, and a value for a range is a mean over photon energy. The dip is the lowest clear local minimum from 390 to 750 nm, and its place is only rough.", "The lowest plasmon is taken as the first energy at which ε₁ rises through zero with an ε₂ under 2, or under 5 if that zero is sharp. The strongest peak of energy loss can lie far higher. Over 8 eV ε₁ often grazes zero, so the plasmon can be many eV wide, and another zero could have counted. Its energy hasn't been tested against measurement."], "structure": {"cell": {"a": 4.209, "c": 21.268}, "sites": [["Mg", "3a", 0, 0, 0], ["Nb", "3a", 0, 0, 0.4974], ["Ni", "3a", 0, 0, 0.1276], ["Ni", "3a", 0, 0, 0.6168], ["Sn", "3a", 0, 0, 0.2483], ["Sn", "3a", 0, 0, 0.7457]], "relaxed_in": "r²SCAN", "starting_structure": "a calculated one, made by putting other elements into a structure from the Materials Project or the Crystallography Open Database and relaxing it with the learned potential PET-OMat"}, "values": {"unscreened_plasma_energy_of_free_electrons_eV": 2.52, "least_unscreened_plasma_energy_over_polarisations_eV": 1.29, "polarisation_of_plasmon_and_onset": "across c", "lowest_plasmon_eV": 15.42, "interband_onset_eV": null, "reflectance_percent": {"450 nm": 47, "550 nm": 50, "633 nm": 47, "650 nm": 48}, "permittivity_at_633_nm": {"ε1": 11, "ε2": 18}, "dip_in_reflectance": {"wavelength_nm": 410, "reflectance_percent": 45}, "interband_ε2": {"0.5 eV": 19, "0.75 eV": 15, "1 eV": 11, "1.25 eV": 20, "1.5 eV": 18, "2 eV": 18, "3 eV": 16, "5 eV": 12}, "colour_CIELAB": {"L*": 76, "a*": -4, "b*": 2, "C*": 5}, "sunlight_absorbed_by_an_opaque_piece_percent": 51, "daylight_through_a_10_nm_film_percent": 21, "width_of_hyperbolic_range_eV": 0.0, "absorption_of_a_small_sphere_in_water_um2_per_um3": {"400 to 700 nm": 11, "700 to 1350 nm": 3.5}, "mean_interband_ε2_from_800_to_2500_nm": 16}, "ground_state": {"method": "r²SCAN", "program": "dft", "energy_above_hull_meV_per_atom": 12, "magnetic_order": "none"}, "notes_on_the_results": {"notes": ["The free electrons' plasma energy is 2.52 eV (3.0 across c and 1.3 along c). The plasmon is given for light polarised across c, where the crystal conducts best. That polarisation's ε₁ first rises through zero at 0.67 eV, but with an ε₂ of 21 that is too damped to count as a plasmon. The lowest zero that is sharp, or has little loss, is the plasmon at 15.42 eV.", "Up to 8 eV, the mean ε₂ of the transitions between bands has local peaks of 22 at 1.7 eV, 23 at 2.4 eV and 19 at 3.4 eV. For light polarised across c, the ε₂ of the transitions between bands is already over 1 at 0.3 eV, the lowest energy that is looked at, so no onset is given. A clear window, in which it stays under 1 just above the plasmon, is looked for only where the plasmon lies under 5 eV.", "The absorption of a small sphere of it in water has no strong, clear peak between 0.5 and 5 eV, but rises to 49 μm² per μm³ by 5 eV. The sphere's plasmon needs ε₁ near −3.5 and a small ε₂.", "From 0.3 eV, the lowest energy that is looked at, to 0.67 eV, ε₁ is negative for one polarisation and positive for another, and that is the widest of several such stretches. But to count as hyperbolic it has to be larger in size than ε₂ in both, and no such range is 0.05 eV wide. Within that stretch it comes nearest at 0.30 eV, where ε is −51 + 60i across c and 17 + 20i along c."]}, "run_times": {"this_property": ["r²SCAN single point with independent-particle optics (6 atoms, 500 k-points, 48 empty bands): 30 min on 4 vCPUs (AMD EPYC)."]}}